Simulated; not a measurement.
{"formula": "Yb2O2(CO3)", "space_group": "Cmcm", "property": "refractive index and optical absorption", "method": {"name": "r²SCAN by independent particles, moved to HSE06's gap, without excitons, local fields, phonons or spin–orbit coupling", "program": "dft", "known_error": "We have no test on compounds of ytterbium, and in our tests on 54 other crystals with direct gaps over 1.2 eV, it missed the refractive index measured below the gap by 3% on average."}, "notes": ["Spin–orbit coupling, which is left out, splits a partly filled f shell, and may change the gap and this spectrum markedly.", "The onsets share the error of HSE06's gap. We have no test on such magnets, and in our tests on 44 magnetic insulators of 3d metals HSE06 missed the measured gap by 0.7 eV on average.", "The remaining notes are on the crystal's structure and ground state.", "r²SCAN binds trivalent Yb too weakly, by about 0.6 eV for each Yb atom beyond its usual error, and divalent YbCl₂ by 0.4, in our tests against measurement. It also puts Yb's filled 4f levels too high, which narrows the gap of a compound of divalent Yb or closes it.", "Beside the open 4f shell of trivalent Ce, Eu or Yb, the gap in r²SCAN usually opens at the 4f levels, and was 4 to 8 times too narrow in our tests on five oxides.", "r²SCAN can choose the wrong magnetic order, or give one to a crystal that really has none."], "caution": "Some of these results are doubtful; see the notes after them.", "structure": {"cell": {"a": 3.725, "b": 6.731, "c": 14.812}, "sites": [["Yb", "8f", 0, 0.1666, 0.0928], ["C", "4c", 0, 0.4251, 0.25], ["O", "4c", 0, 0.2367, 0.25], ["O", "8f", 0, 0.1635, 0.5572], ["O", "8f", 0, 0.4864, 0.673]], "relaxed_in": "r²SCAN", "starting_structure": "a guess, made by putting other elements into another crystal's structure, and relaxing or resizing it with learned potentials"}, "values": {"refractive_index_at_long_wavelengths": 1.8, "electronic_permittivity": 3.24, "refractive_index_at_589_nm": 1.82, "refractive_index_at_589_nm_by_polarisation": {"along a": 1.74, "along b": 1.83, "along c": 1.89}, "birefringence_at_long_wavelengths": 0.137, "birefringence_at_589_nm": 0.148, "abbe_number": 54, "onset_of_direct_absorption_at_1_per_μm_eV": 4.71, "onset_above_band_gap_eV": 0.09, "onset_of_direct_absorption_at_10_per_μm_eV": 5.06, "direct_absorption_at_589_nm_per_μm": 0, "efficiency_of_an_ideal_solar_cell_0.5_μm_thick_by_direct_absorption_percent": 0.0}, "ground_state": {"method": "r²SCAN", "program": "dft", "energy_above_hull_meV_per_atom": 0, "magnetic_order": "antiferromagnetic"}, "notes_on_the_results": {"notes": ["The shift to HSE06's gap, of 3.98 eV, is probably set by d or f levels. It would then be false for the other transitions, and this spectrum far from the real one.", "Every transition is moved up by 3.98 eV, which makes the least direct gap 4.71 eV, as in HSE06. The band gap in HSE06 is 4.63 eV, and without phonons nothing is absorbed between the two.", "The transition across r²SCAN's least direct gap, at Γ, is forbidden or nearly so: its Kane energy 2|p|²/m is under 0.01 eV. No transition at that point up to 3.0 eV higher has a mean Kane energy of 1 eV.", "Some polarisation reaches 1 per μm at 4.71 eV, and at 4.88 eV all of them do, a spread of 0.17 eV. By axis, it is first reached at 4.88 eV along a, 4.88 eV along b and 4.71 eV along c.", "Up to 12 eV, the mean ε₂, smoothed by 0.1 eV, has peaks of 0.86 at 5.1 eV, 1.6 at 5.7 eV, 0.71 at 6.7 eV and 0.59 at 7.2 eV.", "The shift exceeds the gap that it corrects, so the strength of the absorption near the edge is uncertain. Where that absorption is strong, the index is uncertain too, even at long wavelengths. In a magnet one shift for all transitions is crude, and those within an ion's own shell, which colour many such crystals, are missing. Local fields, which are strong in a molecule or a molecular ion, would lower the index most along its bonds, and can halve the birefringence, though they hardly changed a carbonate's. r²SCAN misplaces the f levels of Yb, so the transitions from or to them are unreliable."]}, "run_times": {"this_property": ["HSE06 single point with band energies (16 atoms, 54 k-points, bands at 5 k-points, spin-polarised): 11 min on 16 vCPUs (Intel Xeon).", "r²SCAN single point with independent-particle optics, 2 runs (16 atoms, 300 k-points, spin-polarised): 72 s (1 k-point for the optics, 41 empty bands) and 13 min (63 empty bands, k·p interpolation between the k-points) on 16 vCPUs (Intel Xeon).", "Together these used 6.7 vCPU-hours."]}}